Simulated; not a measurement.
{"material": "amorphous Si₆₅Y₃₅ oxide", "family": "silicate, aluminate and oxynitride glasses", "design": {"Al": 0, "Mg": 0, "Sr": 0, "La": 0, "Y": 35, "Sc": 0, "Ta": 0, "Ti": 0, "nitrogen": 0}, "nominal_atomic_percent": {"Si": 23.01, "Y": 12.39, "O": 64.6}, "method": "A learned potential (a NEP fitted to r²SCAN) cooled 16 melts of about 401 atoms from 3920 K at 7 K/ps in LAMMPS. Anions were kept from pairing in the melts, and any percentage of N in the name is of the anions. The densities and neighbours are the potential's, at 300 K, over the 16 that stayed amorphous. The mean coordination counts the anions around a cation, which lie within 2.1 Å of Si and 3 Å of Y. The neighbours are counted in the same way. The rest are means over small cells, which the potential quenched faster. r²SCAN in the DFT code relaxed the atoms without spin, in a cell whose volume the potential had set, and HSE06 was run on the result. A gap lies between a cell's highest filled and lowest empty levels at Γ, so tail and defect states count. The formation energy is from the elements' crystals and O₂ and N₂ molecules, with no correction. The quench is many orders of magnitude faster than any real melt's, and the glass has no hydrogen or pores, so a deposited film may be denser or lighter. This composition may crystallise or unmix when it is really melted.", "check_against_measurements": {"summary": "This method's density was compared with 56 measurements on bulk silicate, aluminate and oxynitride glasses, of which 23 were new after the potential's last refit. It was 4% low on average and 11% low at worst, in the only glass with Ta, and a change between two glasses was off by 3.7% (root mean square). Only one glass had Ti, and every one with nitrogen also had Mg, Sr, Sc, Y or La. The number density is the same quantity over the known mean mass, so it has the same errors. No deposited film was compared, and nor was any gap, formation energy or coordination number.", "properties": {"density": {"bar": "met", "least_change_taken_as_resolved": "8%"}, "number density": {"bar": "met", "least_change_taken_as_resolved": "8%"}}}, "density_g_per_cm3": {"mean": 3.287, "standard_error": 0.016}, "atoms_per_nm3": {"mean": 71.15, "standard_error": 0.318}, "mean_coordination": {"mean": 4.872, "standard_error": 0.011}, "formation_energy_ev_per_atom": {"mean": -3.203, "standard_error": 0.007}, "r2scan_gap_ev": {"mean": 4.694, "standard_error": 0.097}, "hse06_gap_ev": {"mean": 5.789, "standard_error": 0.097}, "each_glass_density_g_per_cm3": [3.326, 3.309, 3.32, 3.283, 3.299, 3.163, 3.26, 3.213, 3.354, 3.4, 3.279, 3.18, 3.265, 3.282, 3.27, 3.383], "neighbours": {"Si": {"O": {"number": 4.006, "distance_angstrom": 1.632}}, "Y": {"O": {"number": 6.479, "distance_angstrom": 2.367}}}, "small_cells": {"asked": 6, "relaxed": 6, "with_hse06": 6, "whose_relaxation_ended_early": 0, "with_crystalline_order": 0}, "run_times": ["a learned potential's quench at 7 K/ps in LAMMPS, 4 melts to a run, 4 runs (401 to 404 atoms): 5,010 to 5,789 s each on 4 vCPUs (AMD EPYC).", "a learned potential's quench of 6 small cells in LAMMPS (79 atoms): 173 s on 4 vCPUs (AMD EPYC).", "r²SCAN relaxation, 6 runs (79 to 82 atoms): 19 to 78 s each on 16 vCPUs (AMD EPYC, Intel Xeon).", "r²SCAN single point, 6 runs (79 to 82 atoms): 6 to 10 s each on 16 vCPUs (AMD EPYC).", "HSE06 single point, 6 runs (79 to 82 atoms): 12 to 36 s each on 16 vCPUs (AMD EPYC)."]}